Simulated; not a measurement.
{"formula": "RbNa3Ca4Br12", "space_group": "Im-3", "property": "refractive index and optical absorption", "method": {"name": "r²SCAN+rVV10 by independent particles, moved to HSE06's gap, without excitons, local fields, phonons or spin–orbit coupling", "program": "dft", "known_error": "In our tests on 54 crystals with direct gaps over 1.2 eV, it missed the refractive index measured below the gap by 3% on average, while Abbe numbers were about a quarter too high, and absorption near the edge was often only half the measured."}, "notes": ["The onsets rest on HSE06's gap, which is too narrow in such halides, and leave out excitons, which lower a real edge and so take back part of that error. In our tests on five, that gap lay from 1.5 eV under the measured edge of absorption to 0.3 above it.", "The remaining notes are on the crystal's structure and ground state.", "The gap of a halide in r²SCAN+rVV10 is typically 25 to 35% too narrow, by our tests."], "caution": "Some of these results are doubtful; see the notes after them.", "values": {"refractive_index_at_long_wavelengths": 1.73, "electronic_permittivity": 2.99, "refractive_index_at_589_nm": 1.76, "abbe_number": 34, "onset_of_direct_absorption_at_1_per_μm_eV": 5.72, "onset_above_band_gap_eV": 0.04, "onset_of_direct_absorption_at_10_per_μm_eV": 6.37, "direct_absorption_at_589_nm_per_μm": 0, "efficiency_of_an_ideal_solar_cell_0.5_μm_thick_by_direct_absorption_percent": 0.0}, "structure": {"cell": {"a": 10.807}, "sites": [["Rb", "2a", 0, 0, 0], ["Na", "6b", 0, 0.5, 0.5], ["Ca", "8c", 0.25, 0.25, 0.25], ["Br", "24g", 0, 0.1819, 0.3043]], "relaxed_in": "r²SCAN+rVV10", "starting_structure": "a calculated one from the Alexandria database"}, "ground_state": {"method": "r²SCAN+rVV10", "program": "dft", "energy_above_hull_meV_per_atom": 27, "magnetic_order": "none"}, "notes_on_the_results": {"notes": ["Every transition is moved up by 0.57 eV, which makes the least direct gap 5.70 eV, as in HSE06. The band gap in HSE06 is 5.68 eV, and without phonons nothing is absorbed between the two.", "The transition across r²SCAN+rVV10's least direct gap, at Γ, is allowed: its Kane energy 2|p|²/m is 8.46 eV, as a mean over polarisations. That is summed over the 3 transitions within about 0.03 eV of the lowest.", "Up to 13 eV, the mean ε₂, smoothed by 0.1 eV, has peaks of 5.0 at 7.0 eV, 4.7 at 8.1 eV, 4.7 at 9.4 eV and 3.0 at 10.8 eV.", "Spin–orbit coupling, which is left out, narrows the least direct gap by 0.17 eV, and may move the onsets by as much."]}, "run_times": {"this_property": ["HSE06 single point with band energies (20 atoms, 2×2×2 k-mesh, bands at 1 k-point): 20 s on 16 vCPUs (Intel Xeon).", "r²SCAN+rVV10 single point with independent-particle optics (20 atoms, 3×3×3 k-mesh, 210 bands, k·p interpolation between the k-points): 34 s on 4 vCPUs (AMD EPYC).", "r²SCAN+rVV10 single point with independent-particle optics (20 atoms, 3×3×3 k-mesh, 1 k-point for the optics, 80 empty bands): 20 s on 4 vCPUs (AMD EPYC).", "Together these used 8.9 vCPU-minutes."]}}